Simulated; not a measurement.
{"formula": "MnTiF6·6H2O", "space_group": "R-3", "property": "phonon spectrum", "method": {"name": "harmonic phonons by finite displacements in r²SCAN+U+rVV10", "program": "The DFT code for the forces and phonopy 4.13 for the interpolation, with our own scripts for the force constants and sums", "known_error": "In our tests of r²SCAN on magnetic insulators, mostly with a U, the highest optical frequency at Γ, without any longitudinal shift, was typically 1% from the measured one and at worst 35% (17 crystals), and the entropy, which lacks the spins' part, up to 22% too low (4)."}, "notes": ["The force constants are from frozen waves at 4 distinct wavevectors, on a superlattice that is at least 12 Å across.", "The LO–TO splitting is from Born charges and ε∞ found by perturbation theory with PBEsol+U, on the crystal as relaxed in PBEsol+U, with a U of 3.9 eV on Mn, so the longitudinal modes and the highest frequency are less sure than the rest.", "The optical frequencies at Γ are without the shift of the longitudinal modes.", "The sums over the modes are given whether or not the crystal survives to each temperature, and leave out anharmonicity, thermal expansion and the spins' part.", "The low modes, which move whole molecules or free atoms against one another, weren't tested against measurement.", "An instability between the calculated wavevectors could be missed, as could a weak one to a uniform strain.", "The Debye temperature is that of a Debye spectrum with the same mean frequency, and can lie far from the usual one, which rests on the sound waves.", "The dispersion's lines are in the reciprocal axes of the conventional cell, and run from Γ up to the wave that doubles the primitive cell. A point with * is interpolated, which is least sure for the lowest branches, and can make a real mode imaginary. At ζ = 0 the longitudinal modes have their shift for that direction.", "Wavevectors q are in the reciprocal axes of the conventional cell.", "The remaining notes are on the crystal's structure and ground state.", "In our tests on oxides of divalent Mn or Ni, the gap in r²SCAN with a U was mostly too narrow, by up to 1.8 eV.", "r²SCAN+U+rVV10 can choose the wrong magnetic order, or give one to a crystal that really has none."], "caution": "Some of these results are doubtful; see the notes after them.", "structure": {"cell": {"a": 9.576, "c": 9.806}, "sites": [["Mn", "3a", 0, 0, 0], ["Ti", "3b", 0, 0, 0.5], ["O", "18f", -0.0007, 0.1855, 0.1259], ["H", "18f", -0.0356, 0.1658, 0.2205], ["H", "18f", 0.0376, 0.4587, 0.7835], ["F", "18f", 0.0942, 0.9091, 0.6097]], "relaxed_in": "r²SCAN+U+rVV10 (U = 1.7 eV on Mn and 1.4 eV on Ti)", "starting_structure": "a measured one from the Crystallography Open Database"}, "values": {"has_imaginary_modes": null, "highest_frequency_cm-1": 3716, "optical_frequencies_at_gamma_cm-1": [56, 82, 82, 83, 83, 108, 112, 119, 119, 120, 120, 128, 147, 159, 159, 182, 202, 204, 204, 230, 230, 257, 259, 259, 287, 287, 300, 310, 310, 341, 341, 351, 361, 418, 440, 440, 461, 461, 502, 506, 506, 517, 517, 539, 572, 572, 580, 599, 615, 615, 653, 675, 675, 676, 676, 713, 734, 1605, 1612, 1617, 1617, 1629, 1629, 3567, 3567, 3570, 3570, 3587, 3618, 3627, 3629, 3652, 3652, 3657, 3657], "highest_longitudinal_frequency_at_gamma_cm-1": 3694, "frequencies_at_zone_boundary_cm-1": {"q = (0, 0, 3/2)": [5, 69, 69, 69, 69, 74, 89, 96, 96, 102, 105, 105, 130, 134, 134, 135, 135, 142, 192, 194, 194, 215, 215, 251, 264, 264, 280, 280, 285, 292, 303, 303, 347, 361, 361, 377, 415, 415, 466, 466, 478, 506, 516, 528, 528, 542, 542, 577, 599, 599, 600, 600, 613, 631, 676, 676, 693, 693, 710, 722, 1609, 1609, 1616, 1623, 1623, 1629, 3575, 3577, 3577, 3579, 3579, 3587, 3636, 3636, 3640, 3640, 3662, 3716], "q = (0, 1/2, 1)": [10, 38, 49, 52, 63, 74, 86, 92, 111, 111, 115, 123, 123, 125, 130, 133, 139, 177, 185, 188, 203, 222, 226, 231, 266, 274, 275, 277, 283, 285, 296, 307, 345, 354, 367, 373, 420, 430, 441, 469, 494, 496, 504, 514, 516, 555, 559, 573, 583, 586, 607, 611, 614, 635, 669, 680, 691, 705, 716, 728, 1608, 1610, 1617, 1620, 1627, 1628, 3569, 3570, 3575, 3583, 3588, 3597, 3626, 3627, 3652, 3654, 3657, 3704], "q = (1/2, 0, 1/2)": [27, 50, 51, 54, 69, 74, 86, 94, 96, 101, 112, 122, 128, 132, 137, 139, 160, 168, 190, 193, 202, 203, 224, 236, 258, 268, 269, 280, 293, 293, 303, 311, 342, 342, 359, 374, 426, 440, 445, 457, 481, 488, 500, 515, 534, 548, 555, 564, 577, 577, 602, 624, 636, 644, 680, 680, 685, 691, 727, 727, 1608, 1614, 1615, 1619, 1627, 1629, 3565, 3567, 3577, 3579, 3588, 3606, 3637, 3637, 3640, 3652, 3664, 3690]}, "dispersion_cm-1": {"(ζ, 0, 0)": {"ζ = 0": [0, 0, 0, 56, 82, 83, 83, 83, 108, 112, 119, 119, 120, 128, 128, 147, 159, 165, 182, 202, 204, 208, 230, 230, 257, 259, 259, 287, 298, 300, 310, 310, 341, 351, 361, 361, 418, 440, 461, 461, 468, 502, 506, 517, 517, 539, 541, 572, 580, 599, 615, 615, 647, 653, 675, 675, 676, 695, 713, 734, 1605, 1612, 1617, 1618, 1629, 1629, 3567, 3567, 3570, 3583, 3587, 3618, 3627, 3629, 3652, 3652, 3657, 3691], "ζ = 3/4*": [17, 46, 53, 60, 66, 73, 88, 89, 101, 108, 119, 119, 123, 126, 129, 137, 151, 159, 186, 198, 201, 215, 224, 241, 265, 273, 275, 277, 285, 290, 297, 303, 348, 356, 363, 371, 421, 428, 452, 460, 481, 501, 508, 516, 537, 543, 557, 563, 580, 589, 604, 613, 621, 634, 672, 677, 693, 700, 721, 726, 1608, 1610, 1615, 1622, 1627, 1628, 3568, 3569, 3575, 3584, 3587, 3598, 3626, 3627, 3653, 3655, 3656, 3704], "ζ = 3/2": [10, 38, 49, 52, 63, 74, 86, 92, 111, 111, 115, 123, 123, 125, 130, 133, 139, 177, 185, 188, 203, 222, 226, 231, 266, 274, 275, 277, 283, 285, 296, 307, 345, 354, 367, 373, 420, 430, 441, 469, 494, 496, 504, 514, 516, 555, 559, 573, 583, 586, 607, 611, 614, 635, 669, 680, 691, 705, 716, 728, 1608, 1610, 1617, 1620, 1627, 1628, 3569, 3570, 3575, 3583, 3588, 3597, 3626, 3627, 3652, 3654, 3657, 3704]}, "(ζ, ζ, 0)": {"ζ = 0": [0, 0, 0, 56, 82, 83, 83, 83, 108, 112, 119, 119, 120, 128, 128, 147, 159, 165, 182, 202, 204, 208, 230, 230, 257, 259, 259, 287, 298, 300, 310, 310, 341, 351, 361, 361, 418, 440, 461, 461, 468, 502, 506, 517, 517, 539, 541, 572, 580, 599, 615, 615, 647, 653, 675, 675, 676, 695, 713, 734, 1605, 1612, 1617, 1618, 1629, 1629, 3567, 3567, 3570, 3583, 3587, 3618, 3627, 3629, 3652, 3652, 3657, 3691], "ζ = 1/3*": [20, 41, 44, 54, 65, 76, 82, 87, 107, 113, 114, 119, 126, 128, 134, 141, 144, 171, 184, 194, 203, 212, 225, 235, 263, 269, 274, 278, 286, 290, 299, 307, 345, 355, 365, 368, 421, 430, 446, 468, 485, 500, 506, 508, 519, 552, 560, 565, 581, 594, 604, 616, 628, 638, 670, 680, 686, 699, 723, 727, 1607, 1610, 1617, 1619, 1627, 1629, 3569, 3570, 3573, 3583, 3585, 3603, 3627, 3627, 3652, 3654, 3657, 3701], "ζ = 1/2": [10, 38, 49, 52, 63, 74, 86, 92, 111, 111, 115, 123, 123, 125, 130, 133, 139, 177, 185, 188, 203, 222, 226, 231, 266, 274, 275, 277, 283, 285, 296, 307, 345, 354, 367, 373, 420, 430, 441, 469, 494, 496, 504, 514, 516, 555, 559, 573, 583, 586, 607, 611, 614, 635, 669, 680, 691, 705, 716, 728, 1608, 1610, 1617, 1620, 1627, 1628, 3569, 3570, 3575, 3583, 3588, 3597, 3626, 3627, 3652, 3654, 3657, 3704]}, "(0, 0, ζ)": {"ζ = 0": [0, 0, 0, 56, 82, 82, 83, 83, 112, 119, 119, 120, 120, 121, 128, 155, 159, 159, 182, 204, 204, 205, 230, 230, 259, 259, 284, 287, 287, 300, 310, 310, 341, 341, 356, 361, 435, 440, 440, 461, 461, 502, 506, 506, 517, 517, 539, 572, 572, 599, 615, 615, 629, 666, 675, 675, 676, 676, 733, 734, 1605, 1617, 1617, 1620, 1629, 1629, 3567, 3567, 3570, 3570, 3591, 3618, 3629, 3652, 3652, 3657, 3657, 3694], "ζ = 3/4*": [24, 49, 49, 65, 65, 67, 91, 91, 103, 110, 111, 111, 129, 129, 132, 140, 154, 154, 189, 198, 198, 225, 225, 233, 265, 265, 286, 286, 286, 293, 293, 294, 350, 354, 354, 373, 430, 430, 451, 459, 459, 504, 518, 518, 531, 531, 556, 576, 576, 579, 605, 614, 614, 643, 675, 675, 697, 697, 723, 733, 1610, 1612, 1612, 1624, 1626, 1626, 3565, 3565, 3581, 3583, 3583, 3603, 3629, 3629, 3648, 3659, 3659, 3697], "ζ = 3/2": [5, 69, 69, 69, 69, 74, 89, 96, 96, 102, 105, 105, 130, 134, 134, 135, 135, 142, 192, 194, 194, 215, 215, 251, 264, 264, 280, 280, 285, 292, 303, 303, 347, 361, 361, 377, 415, 415, 466, 466, 478, 506, 516, 528, 528, 542, 542, 577, 599, 599, 600, 600, 613, 631, 676, 676, 693, 693, 710, 722, 1609, 1609, 1616, 1623, 1623, 1629, 3575, 3577, 3577, 3579, 3579, 3587, 3636, 3636, 3640, 3640, 3662, 3716]}}, "density_of_states": {"bin_width_cm-1": 200, "percent_of_modes": [26, 20, 18, 13, 0, 0, 0, 0, 8, 0, 0, 0, 0, 0, 0, 0, 0, 7, 9]}, "mean_frequency_cm-1": 944, "mean_frequency_by_element_cm-1": {"Mn": 177, "Ti": 358, "O": 381, "H": 1674, "F": 273}, "debye_temperature_of_the_mean_frequency_K": 1811, "widest_gap_cm-1": 1936, "branch_groups": [{"branches": 32, "range_cm-1": [0, 311], "kinetic_energy_percent": {"O": 42, "F": 40}}, {"branches": 4, "range_cm-1": [341, 377], "kinetic_energy_percent": {"O": 63, "Mn": 18, "H": 13}}, {"branches": 24, "range_cm-1": [415, 736], "kinetic_energy_percent": {"H": 69, "F": 20}}, {"branches": 6, "range_cm-1": [1605, 1629], "kinetic_energy_percent": {"H": 93}}, {"branches": 6, "range_cm-1": [3565, 3619], "kinetic_energy_percent": {"H": 96}}, {"branches": 5, "range_cm-1": [3626, 3664], "kinetic_energy_percent": {"H": 92}}, {"branches": 1, "range_cm-1": [3690, 3716], "kinetic_energy_percent": {"H": 93}}], "zero_point_energy_meV_per_atom": 175.6, "vibrational_free_energy_meV_per_atom": {"50 K": 175, "100 K": 173, "200 K": 164, "298 K": 149, "600 K": 74, "1000 K": -69}, "vibrational_entropy_J_per_K_mol_atoms": {"50 K": 2.2, "100 K": 5.7, "200 K": 12.1, "298 K": 17.5, "600 K": 29.3, "1000 K": 39.2}, "isochoric_heat_capacity_J_per_K_mol_atoms": {"50 K": 3.4, "100 K": 6.9, "200 K": 11.9, "298 K": 14.9, "600 K": 18.5, "1000 K": 20.5}, "isochoric_specific_heat_at_298_K_J_per_g_K": 1.19, "mean_on_site_force_constant_N_per_m": {"Mn": 167, "Ti": 509, "O": 589, "H": 278, "F": 122}, "rms_displacement_along_one_axis_at_298_K_Å": null, "rms_displacement_along_one_axis_at_0_K_Å": null, "rms_displacement_by_axis_at_298_K_Å": null}, "ground_state": {"method": "r²SCAN+U+rVV10", "program": "dft", "energy_above_hull_meV_per_atom": 0, "magnetic_order": "ferromagnetic", "kind_of_order_is_decided_in_this_method": false}, "notes_on_the_results": {"notes": ["The mode of 5 cm⁻¹ at q = (0, 0, 3/2) is within the calculation's noise of zero, and so might be imaginary.", "The zone's boundary is listed only where a wave doubles the cell. The softest mode there has 91% of its kinetic energy on F, and moves the atoms mostly perpendicular to c. F moves furthest.", "A mode at Γ or on the zone's boundary is too soft, beside the calculation's noise, to be sure of its frequency or that it's real, so the displacements are unsettled and may be far off, and the sums at 50 to 200 K are less sure than the rest.", "The forces are those of its calculated ferromagnetic order at 0 K.", "The remaining notes are on the crystal's structure and ground state.", "The crystal's relaxation moved far from the starting structure.", "Its volume ends 5% smaller than in the measured structure from which it began. The calculation leaves out thermal and zero-point expansion.", "The magnetic order is undecided, since the lowest states are too close to rank with confidence."]}, "run_times": {"this_property": ["r²SCAN+U+rVV10 single point, 123 runs (spin-polarised): from 10 s (26 atoms, 128 k-points) to 2.1 min (52 atoms, 64 k-points) on 16 vCPUs (Intel Xeon), summing to 1.9 h.", "PBEsol+U single point (26 atoms, 54 k-points, spin-polarised): 6 s on 4 vCPUs (AMD EPYC).", "PBEsol+U relaxation, 2 runs (26 atoms, spin-polarised): 10 s (160 k-points, 2 steps) and 16 s (54 k-points, 11 steps) on 16 vCPUs (Intel Xeon).", "PBEsol+U single point with band energies, 2 runs (26 atoms, 160 k-points, spin-polarised): 8 s (bands at 10 k-points) and 31 s (bands at 62 k-points) on 16 vCPUs (Intel Xeon).", "PBEsol+U DFPT permittivity and Born charges with their ground state (26 atoms, 54 k-points, further k-points of its own for the field's response, spin-polarised): 22 s on 16 vCPUs (Intel Xeon).", "phonopy, phonon spectrum and thermal properties from given force constants (26 atoms): 6 s on 4 vCPUs (AMD EPYC).", "phonopy, phonon density of states from given force constants (26 atoms): 3 s on 4 vCPUs (AMD EPYC).", "phonopy, phonon dispersion from given force constants (26 atoms): 1 s on 4 vCPUs (AMD EPYC).", "Together these used 30 vCPU-hours."]}}